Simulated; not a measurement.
{"formula": "NbAl2", "space_group": "Cmmm", "property": "electric field gradients and quadrupole couplings", "method": {"name": "r²SCAN", "program": "dft", "known_error": "In our tests on 74 crystals, 83 quadrupole couplings of various elements lay typically 10% from the measured ones, and within 25% four times in five, though small ones can be far off."}, "notes": ["The gradients are for atoms at rest. Vzz is the tensor's principal value of largest size. A coupling is the size of eQVzz/h, for the isotope's tabulated quadrupole moment Q (Stone, IAEA, INDC(NDS)-0833, 2021). A site's number counts its element's sites in the structure's order."], "caution": "Some of these results are doubtful; see the notes after them.", "values": {"sites": {"Nb": {"Vzz_1e21_V_per_m2": -4.18, "asymmetry": 0.11, "isotope": "93Nb", "quadrupole_coupling_size_MHz": 32.3, "highest_NQR_line_MHz": 5.39}, "Al1": {"Vzz_1e21_V_per_m2": 3.66, "asymmetry": 0.05, "Vzz_axis": "along c", "isotope": "27Al", "quadrupole_coupling_size_MHz": 13.0, "highest_NQR_line_MHz": 3.89}, "Al2": {"Vzz_1e21_V_per_m2": 3.72, "asymmetry": 0.43, "Vzz_axis": "along a", "isotope": "27Al", "quadrupole_coupling_size_MHz": 13.2, "highest_NQR_line_MHz": 3.82}, "Al3": {"Vzz_1e21_V_per_m2": 1.68, "asymmetry": 0.47, "Vzz_axis": "along b", "isotope": "27Al", "quadrupole_coupling_size_MHz": 5.96, "highest_NQR_line_MHz": 1.72}}}, "structure": {"cell": {"a": 3.937, "b": 12.503, "c": 3.926}, "sites": [["Nb", "4i", 0, 0.3511, 0], ["Al", "2a", 0, 0, 0], ["Al", "2c", 0.5, 0, 0.5], ["Al", "4j", 0, 0.1769, 0.5]], "relaxed_in": "r²SCAN", "starting_structure": "a calculated one from the Alexandria database"}, "ground_state": {"method": "r²SCAN", "program": "dft", "energy_above_hull_meV_per_atom": 55, "magnetic_order": "none"}, "notes_on_the_results": {"notes": ["By Löwdin's projections, Al1's p orbital along the axis of Vzz holds 0.59 electrons, and the two across it 0.77 each on average; Al2's p orbital along the axis of Vzz holds 0.59 electrons, and the two across it 0.77 each on average; Al3's p orbital along the axis of Vzz holds 0.67 electrons, and the two across it 0.76 each on average. These counts move charge from anions to cations, so they compare only between sites with like neighbours, and to about 0.03 electron. In our tests an imbalance of under 0.2 electron followed the gradient poorly.", "At Nb, a coarser mesh of k-points may change the gradient by up to a quarter, or by 0.04 × 10²¹ V/m² where it is small.", "The remaining notes are on the crystal's structure and ground state.", "Another structure of this formula, one from Alexandria in space group I4_1/amd, lies 6 meV per atom below the crystal."]}, "run_times": {"this_property": ["r²SCAN single point with electric field gradients (6 atoms, 4,200 k-points): 10 s on 16 vCPUs (AMD EPYC).", "r²SCAN single point with electric field gradients (6 atoms, 1,944 k-points): 13 s on 4 vCPUs (AMD EPYC).", "r²SCAN single point (6 atoms, 972 k-points): 14 s on 4 vCPUs (AMD EPYC).", "Together these used 4.5 vCPU-minutes."]}}